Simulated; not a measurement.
{"formula": "Zr3CuAu2Al3", "space_group": "P-62m", "property": "relaxed structure and formation energy", "method": {"name": "r²SCAN", "program": "our DFT code", "known_error": "On alloys and other crystals with few anions or none in our tests, it missed measured formation enthalpies by 0.05 eV per atom and volumes by 1.5% on average. Its competing phases and elements may have used any of our builds. Put on one zero, their energies agreed within 0.13 meV per atom in nine of ten, but about one magnetic run in fifty ended in another state."}, "notes": ["A learned potential took the relaxation's first steps, and DFT finished it. No distortion of lower symmetry was looked for, except any that an order of spins or orbitals brings, so the crystal may be unstable against one.", "The values with spin–orbit coupling rest on a further run, with no atom moved. All the others leave it out. In our tests on six compounds, our DFT code and VASP differed by 0.01 eV per atom on average in the coupling's effect on the formation energy.", "The hull is built from a list of measured and predicted phases of these elements, in the same method. Most of those were relaxed by a learned potential and then loosely by DFT, which in a few left the potential's cell as it was.", "In our tests the cohesive energies of 22 transition metals missed by 0.4 eV per atom on average, and a compound carries its elements' errors in proportion.", "The states at the Fermi level are averaged over about 0.1 eV.", "The formation energy is relative to ω-Zr (lower in r²SCAN than its usual form), fcc Cu, fcc Au and fcc Al.", "Our list of phases has no other structure of this formula, so none was compared."], "structure": {"cell": {"a": 6.802, "c": 4.024}, "sites": [["Zr", "3f", 0.4053, 0, 0], ["Cu", "1a", 0, 0, 0], ["Au", "2d", "1/3", "2/3", 0.5], ["Al", "3g", 0.7605, 0, 0.5]], "relaxed_in": "r²SCAN", "before_relaxation": {"source": "a calculated one from the Alexandria database", "space_group": "P-62m", "cell": {"a": 6.846, "c": 4.052}, "sites": [["Zr", "3f", 0.4049, 0, 0], ["Cu", "1a", 0, 0, 0], ["Au", "2d", "1/3", "2/3", 0.5], ["Al", "3g", 0.7602, 0, 0.5]]}}, "values": {"formation_energy_eV_per_atom": -0.615, "energy_above_hull_meV_per_atom": 3, "cohesive_energy_eV_per_atom": 4.9, "band_gap_eV": 0.0, "states_at_fermi_level_per_eV_per_atom": 0.37, "unenhanced_sommerfeld_coefficient_mJ_per_K2_per_mol_of_atoms": 0.87, "density_g_per_cm3": 8.36, "volume_Å3_per_atom": 17.92, "magnetic_order": "none", "formation_energy_with_spin_orbit_eV_per_atom": -0.646, "band_gap_with_spin_orbit_eV": 0.0, "states_at_fermi_level_with_spin_orbit_per_eV_per_atom": 0.37, "dimensions_of_bonding": 3, "is_polar": false, "nearest_neighbours_Å": {"Cu–Al": 2.59, "Au–Al": 2.64, "Zr–Cu": 2.76}, "neighbours": {"Zr": "1 Cu at 2.76 Å, 4 Au at 2.88 Å, 6 Al (4 at 3.13 and 2 at 3.14 Å) and 4 Zr at 3.58 Å", "Cu": "6 Al at 2.59 Å and 3 Zr at 2.76 Å", "Au": "3 Al at 2.64 Å and 6 Zr at 2.88 Å", "Al": "2 Cu at 2.59 Å, 2 Au at 2.64 Å, 2 Al at 2.82 Å and 6 Zr (4 at 3.13 and 2 at 3.14 Å)"}, "shortest_distances_of_other_pairs_Å": {"Au–Au": 3.93}, "lowest_mixture_of_other_formulas": [{"formula": "ZrAuAl", "space_group": "Pnma", "share_of_atoms": 0.667, "formation_energy_eV_per_atom": -0.689, "structure_is_from": "Alexandria"}, {"formula": "ZrCuAl", "space_group": "P-62m", "share_of_atoms": 0.333, "formation_energy_eV_per_atom": -0.475, "structure_is_from": "Alexandria"}], "energy_above_that_mixture_meV_per_atom": 3}, "notes_on_the_results": {"notes": ["No lower state came from starting with parallel or opposed spins."]}, "run_times": {"relaxation_and_ground_state": ["The learned potential PET-MAD, first guess at the structure, which DFT may not use (9 atoms): 10 s on 4 vCPUs (AMD EPYC).", "Our DFT code, r²SCAN single point, 11 runs: from 7 s (9 atoms, 225 k-points, light settings) to 29 s (18 atoms, 5×5×5 k-mesh, spin-polarised, light settings) on 4 vCPUs (AMD EPYC), summing to 2.8 min.", "Our DFT code, r²SCAN single point, 3 runs (18 atoms, spin-polarised, light settings): from 21 s (162 k-points) to 25 s (180 k-points) on 16 vCPUs (AMD EPYC), summing to 68 s.", "Our DFT code, r²SCAN relaxation (9 atoms, 360 k-points, 5 steps): 25 s on 4 vCPUs (AMD EPYC).", "Our DFT code, r²SCAN single point with band energies (9 atoms, 360 k-points, bands at 134 k-points): 12 s on 16 vCPUs (AMD EPYC).", "Our DFT code, r²SCAN single point with density of states (9 atoms, 175 k-points, 1,400-point k-mesh for the density of states): 17 s on 4 vCPUs (AMD EPYC).", "Our DFT code, r²SCAN+SOC single point with density of states (9 atoms, 175 k-points, 1,400-point k-mesh for the density of states): 21 s on 16 vCPUs (AMD EPYC).", "Together these used 42 vCPU-minutes."]}}